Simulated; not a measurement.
{"formula": "CsIn(HPO4)2", "space_group": "P2_1/c", "property": "Bader charges", "method": {"name": "r²SCAN, with Bader's analysis of the density", "program": "our DFT code", "known_error": "In our tests on over 100 crystals, our DFT code's and VASP's mean charges of an element differed by 0.01 e in the median, and by about 0.3 e at most, in perchlorates, where our DFT code's match a calculation with all the electrons."}, "notes": ["Sites are numbered by element in the order of the structure's list, and are given only where an element's atoms differ by 0.05 e or more.", "A Bader charge is not an oxidation state: in a salt it's usually smaller, and in an alloy it also counts how the atoms share the space.", "Our own script averages the atoms' charges, and gives any maximum of the density on a bond between two like atoms of a non-metal or metalloid to those atoms.", "The remaining notes are on the crystal's structure and ground state.", "The gap in r²SCAN is typically 20 to 30% too narrow, by our tests."], "values": {"mean_charges_e": {"Cs": 0.91, "In": 2.14, "H": 0.65, "P": 3.88, "O": -1.51}, "charges_of_unlike_sites_e": {"O1": -1.54, "O2": -1.53, "O3": -1.54, "O4": -1.53, "O5": -1.44, "O6": -1.48, "O7": -1.54, "O8": -1.53}, "mean_basin_volumes_Å3": {"Cs": 34.7, "In": 11.3, "H": 1.7, "P": 2.8, "O": 15.8}}, "structure": {"cell": {"a": 5.347, "b": 9.208, "c": 14.815, "beta": 94.25}, "sites": [["Cs", "4e", 0.2371, 0.0022, 0.3908], ["In", "4e", 0.2533, 0.5377, 0.351], ["H", "4e", 0.237, 0.2079, 0.0467], ["H", "4e", 0.3326, 0.7043, 0.1746], ["P", "4e", 0.2118, 0.6525, 0.5614], ["P", "4e", 0.2693, 0.2411, 0.6917], ["O", "4e", 0.0625, 0.1543, 0.2128], ["O", "4e", 0.067, 0.1236, 0.9261], ["O", "4e", 0.2377, 0.0907, 0.7314], ["O", "4e", 0.2505, 0.6828, 0.4624], ["O", "4e", 0.2551, 0.2064, 0.5855], ["O", "4e", 0.2824, 0.6959, 0.1088], ["O", "4e", 0.3785, 0.5344, 0.6038], ["O", "4e", 0.4685, 0.6987, 0.2799]], "relaxed_in": "r²SCAN", "starting_structure": "a measured one from the Crystallography Open Database"}, "ground_state": {"method": "r²SCAN", "program": "our DFT code", "energy_above_hull_meV_per_atom": 0, "magnetic_order": "none"}, "run_times": {"this_property": ["Our DFT code, r²SCAN single point with Bader charges (56 atoms, 60 k-points): 34 s on 16 vCPUs (AMD EPYC)."]}}